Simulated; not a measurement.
{"formula": "Yb3AuO6", "space_group": "P-1", "property": "refractive index and optical absorption", "method": {"name": "r²SCAN by independent particles, moved to HSE06's gap, without excitons, local fields, phonons or spin–orbit coupling", "program": "dft", "known_error": "We have no test on compounds of ytterbium, and in our tests on 54 other crystals with direct gaps over 1.2 eV, it missed the refractive index measured below the gap by 3% on average."}, "notes": ["Spin–orbit coupling, which is left out, splits a partly filled f shell, and may change the gap and this spectrum markedly.", "The onsets share the error of HSE06's gap. We have no test on such magnets, and in our tests on 44 magnetic insulators of 3d metals HSE06 missed the measured gap by 0.7 eV on average.", "The remaining notes are on the crystal's structure and ground state.", "r²SCAN binds trivalent Yb too weakly, by about 0.6 eV for each Yb atom beyond its usual error, and divalent YbCl₂ by 0.4, in our tests against measurement. It also puts Yb's filled 4f levels too high, which narrows the gap of a compound of divalent Yb or closes it.", "Beside the open 4f shell of trivalent Ce, Eu or Yb, the gap in r²SCAN usually opens at the 4f levels, and was 4 to 8 times too narrow in our tests on five oxides.", "With spin–orbit coupling a gap in r²SCAN is usually too narrow, so it needn't be nearer the real one than the gap without.", "r²SCAN can choose the wrong magnetic order, or give one to a crystal that really has none."], "caution": "Some of these results are doubtful; see the notes after them.", "values": {"refractive_index_at_long_wavelengths": 2.09, "electronic_permittivity": 4.35, "refractive_index_at_589_nm": 2.14, "refractive_index_at_589_nm_by_polarisation": {"at 35° from a": 1.98, "at 24° from c": 2.17, "at 14° from b": 2.25}, "birefringence_at_long_wavelengths": 0.245, "birefringence_at_589_nm": 0.274, "abbe_number": 27, "onset_of_direct_absorption_at_1_per_μm_eV": 3.55, "onset_above_band_gap_eV": 0.02, "onset_of_direct_absorption_at_10_per_μm_eV": 4.01, "direct_absorption_at_589_nm_per_μm": 0, "efficiency_of_an_ideal_solar_cell_0.5_μm_thick_by_direct_absorption_percent": 1.0}, "structure": {"cell": {"a": 3.513, "b": 5.464, "c": 6.934, "alpha": 89.83, "beta": 77.19, "gamma": 88.88}, "sites": [["Yb", "1a", 0, 0, 0], ["Yb", "2i", 0.3868, 0.5305, 0.264], ["Au", "1b", 0, 0, 0.5], ["O", "2i", 0.1268, 0.2025, 0.7154], ["O", "2i", 0.1686, 0.6824, 0.6056], ["O", "2i", 0.4781, 0.2558, 0.03]], "relaxed_in": "r²SCAN", "starting_structure": "a guess, made by putting other elements into another crystal's structure, and relaxing or resizing it with learned potentials"}, "ground_state": {"method": "r²SCAN", "program": "dft", "energy_above_hull_meV_per_atom": 0, "magnetic_order": "antiferromagnetic", "kind_of_order_is_decided_in_this_method": false}, "notes_on_the_results": {"notes": ["The shift to HSE06's gap, of 2.95 eV, is probably set by d or f levels. It would then be false for the other transitions, and this spectrum far from the real one.", "Every transition is moved up by 2.95 eV, which makes the least direct gap 3.55 eV, as in HSE06. That is also its band gap, to within 0.02 eV.", "The transition across r²SCAN's least direct gap is forbidden or nearly so: its Kane energy 2|p|²/m is under 0.01 eV. No transition at that point up to 3.0 eV higher has a mean Kane energy of 1 eV.", "The polarisations' onsets lie close together: their spread, from where one reaches 1 per μm to where all do, is 0.04 eV.", "Up to 11 eV, the mean ε₂, smoothed by 0.1 eV, has 6 peaks, of which the lowest in energy and the most prominent are 0.79 at 3.7 eV, 2.8 at 6.7 eV, 2.3 at 7.6 eV and 5.1 at 9.3 eV.", "The shift exceeds the gap that it corrects, so the strength of the absorption near the edge is uncertain. Where that absorption is strong, the index is uncertain too, even at long wavelengths. In a magnet one shift for all transitions is crude, and those within an ion's own shell, which colour many such crystals, are missing. If p, d or f levels of Au form a band edge, spin–orbit coupling mixes them, which can brighten a weak or forbidden transition, though not one that parity forbids. r²SCAN misplaces the f levels of Yb, so the transitions from or to them are unreliable.", "The remaining notes are on the crystal's structure and ground state.", "The magnetic order is undecided, since the lowest states are too close to rank with confidence.", "The gap depends on the order: in r²SCAN and on the same k-points, another state, with a net moment of 3.0 μB per formula unit, has a gap that is 0.10 eV narrower."]}, "run_times": {"this_property": ["HSE06 single point with band energies (20 atoms, 30 k-points, bands at 10 k-points, spin-polarised): 20 min on 16 vCPUs (AMD EPYC).", "r²SCAN single point with independent-particle optics, 2 runs (20 atoms, 176 k-points, spin-polarised): 1.8 min (1 k-point for the optics, 56 empty bands) and 26 min (88 empty bands, k·p interpolation between the k-points) on 16 vCPUs.", "Together these used 13 vCPU-hours."]}}